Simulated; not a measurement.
{"material": "amorphous SiO₂/largely crystalline HfO₂ with an oxide layer of 50% Bi and 50% Sc, at 3.6×10¹⁴ cations/cm²", "family": "thinner and thicker dipole layers between amorphous silica and largely crystalline hafnia", "design": {"dopant": "Sc", "codopant": "Bi", "share": 50, "cations": 4}, "added_cations_1e14_per_cm2": {"Bi": 1.81, "Sc": 1.81}, "method": "Learned potentials made this structure. NEP89 quenched the two films, and PET-MAD relaxed them, and then, with every mass set to 25 u, melted the middle of the stack at 5000 K, held it at 3200 K for 4.5 ps, cooled it to 1400 K in 9 ps and then to 100 K, and relaxed it. r²SCAN at 500 eV (PAW, Γ point, dipole correction) then relaxed it for up to 12 steps, towards 0.12 eV/Å. Atoms tagged 0 stayed where the potentials put them, and those tagged 2 moved as one body. The undoped stacks' and crystalline oxides' values were calculated beforehand in the DFT code, with the same PAW files. A threshold shift is the vacuum step of a blank, which is the same stack with a layer of HfO₂, less this stack's. The blank's layer has as many cations as this one. What HSE06 adds to the blank is taken from a blank with eight. No cell was tested for whether bonds still join the silica to the hafnia.", "check_against_measurements": "At this dose the method failed its check. With La, Al and Y, mean shifts from the blank were 0.165 V off, where predicting no shift gives 0.166, though the three came out in the measured order. From the stack with no layer, which wasn't the check's zero, they were 0.05 V off. The measured values were interpolated or scaled from other doses, and the other elements and quantities are unchecked at this one. No measured shift was compared for Bi. Measured with Sc alone, in other stacks: −0.05 V for a whole film of its oxide, with fixed charge taken out (Adachi et al., ECS Transactions 11(4), 157, 2007).", "limits": "There is no silicon channel, gate metal or fixed charge, and the layer was put at the interface by hand. The potentials have no explicit long-range electrostatics. PET-MAD's energies favour large dipoles more than r²SCAN's do, so it probably exaggerates differences between layers. The slab's free faces can set its gap. The melt's height is fixed by an assumed volume for each oxide, which the added thickness mostly repeats.", "note": "This is one small glass. Its step scatters from glass to glass by 0.6 to 1.2 V, depending on the layer, so only the mean of many is a prediction. A state's shares are as the DFT code divides it among the atoms, and another division would give other shares.", "zero_of_the_shifts": "The blank only adds HfO₂ to HfO₂, which should shift nothing, yet its vacuum step lies 0.21 ± 0.05 V from that of the stack with no layer, for an unknown cause. So the zero of these shifts is unsure by about that much, and those from the blank were mostly more negative than the measured ones.", "threshold_shift_of_all_cells_V": {"mean": -0.332, "standard_error": 0.062, "cells": 126, "mean_from_the_stack_with_no_layer": -0.119}, "r2SCAN": {"vacuum_step_hafnia_less_silica_eV": -1.075, "slab_gap_eV": 4.261, "highest_filled_state_shares": {"O": 0.94, "Si": 0.0, "Hf": 0.05, "Sc": 0.0, "Bi": 0.0}, "lowest_empty_state_shares": {"O": 0.4, "Si": 0.0, "Hf": 0.59, "Sc": 0.01, "Bi": 0.0}, "threshold_shift_V": 0.268, "largest_force_left_eV_per_angstrom": 0.26, "dopants": {"Bi": {"effective_coordination_number": 3.0, "oxygen_bond_angstrom": 2.118, "share_of_its_oxygens_on_Si": 0.5, "share_of_its_oxygens_on_Hf": 0.5}, "Sc": {"effective_coordination_number": 4.92, "oxygen_bond_angstrom": 2.083, "share_of_its_oxygens_on_Si": 0.36, "share_of_its_oxygens_on_Hf": 0.91}}, "Si_O_Si_bridges": 44, "oxygens_on_one_Si": 8, "O_O_bonds": 0}, "HSE06_on_that_structure": {"vacuum_step_hafnia_less_silica_eV": -1.161, "slab_gap_eV": 5.297}, "structure_from_the_learned_potentials": {"cell_angstrom": [10.5, 10.5, 28.0], "elements": "O Si Si O O Si Si O O Si O O Si O O O O O Si O O O O O O O O O Si O O Si O O O Si Si O O O Si O O O Si O O Si O O Si Si Si O Si O O O O Si O O Si Si Si O Si Si O O O O Hf Hf O Hf Hf O O O Hf Hf O O O O O O O O O O Hf O O O Hf Hf Hf O O O O O O Hf O Hf O O O O O O O O O Hf Hf Hf O O O Hf O O O Hf O O Hf Hf Hf O O Hf O O Hf O O Hf O Hf Sc Sc O O O Bi O Bi O O", "tags": "1000101111101001001100001010101011101111000010000101110001101010001001101211121122121222121222211212211122211212112222212111111212112122221111221111111111", "positions_angstrom": [[10.278, 0.049, 10.083], [2.773, 7.508, 6.155], [5.548, 6.995, 6.959], [3.584, 1.217, 7.9], [2.618, 2.089, 10.212], [3.217, 6.475, 8.666], [10.363, 5.012, 10.657], [2.828, 3.298, 12.616], [4.069, 10.315, 10.104], [4.468, 9.977, 11.659], [8.269, 2.535, 9.267], [2.497, 7.604, 7.755], [2.713, 4.203, 17.419], [8.548, 8.969, 5.997], [0.393, 4.509, 6.734], [10.407, 8.97, 12.223], [6.854, 7.806, 7.471], [10.115, 5.268, 9.097], [3.841, 1.284, 9.48], [3.42, 0.245, 12.578], [9.142, 8.653, 8.568], [6.147, 5.694, 6.198], [2.276, 0.732, 5.768], [8.913, 0.657, 7.534], [1.32, 4.351, 10.812], [10.33, 0.14, 5.39], [0.579, 1.103, 12.407], [8.212, 4.478, 7.441], [10.141, 10.493, 11.729], [4.796, 1.503, 5.618], [9.18, 4.074, 11.245], [2.027, 4.667, 6.688], [3.147, 6.728, 10.245], [4.448, 8.382, 11.865], [5.19, 2.134, 9.832], [0.05, 9.358, 8.988], [5.344, 3.744, 9.637], [3.499, 9.158, 15.104], [5.964, 10.45, 12.037], [1.968, 7.569, 12.29], [6.69, 4.342, 6.898], [7.545, 0.778, 5.274], [4.416, 7.71, 6.003], [2.776, 3.269, 6.278], [7.278, 0.622, 11.439], [5.593, 3.934, 8.04], [2.401, 5.958, 5.72], [9.656, 5.201, 7.549], [9.346, 6.672, 6.938], [8.601, 0.139, 12.203], [8.824, 0.057, 6.002], [2.682, 3.518, 10.994], [0.636, 7.785, 11.43], [0.849, 8.243, 9.88], [1.202, 10.078, 6.095], [2.55, 5.073, 8.176], [4.798, 6.534, 8.32], [10.272, 6.408, 11.47], [3.995, 4.289, 10.363], [6.364, 1.635, 6.031], [6.663, 4.342, 10.367], [6.475, 1.238, 7.613], [7.893, 3.313, 10.652], [3.366, 1.736, 6.385], [7.773, 1.135, 8.596], [0.888, 9.844, 7.686], [3.438, 7.115, 11.8], [8.456, 7.984, 7.263], [6.737, 3.186, 5.786], [3.958, 6.053, 12.876], [7.388, 0.202, 9.857], [1.851, 8.677, 5.502], [5.739, 5.508, 17.391], [4.533, 2.159, 22.3], [8.102, 8.916, 17.882], [8.057, 0.46, 18.569], [2.944, 10.059, 16.788], [2.782, 1.011, 22.724], [6.967, 3.867, 16.607], [6.673, 8.196, 14.552], [2.78, 10.077, 21.197], [6.285, 10.075, 21.195], [2.533, 5.042, 16.014], [4.532, 3.412, 20.718], [5.644, 9.159, 16.72], [6.284, 8.702, 22.665], [9.783, 8.702, 22.676], [8.043, 8.664, 20.714], [7.64, 6.37, 17.006], [2.78, 6.264, 22.726], [4.518, 2.94, 14.722], [4.532, 0.688, 20.91], [9.78, 4.822, 21.201], [8.032, 5.94, 20.906], [6.283, 1.01, 22.723], [1.122, 0.39, 17.107], [8.028, 3.649, 18.388], [4.532, 7.41, 22.297], [1.167, 6.523, 17.261], [1.024, 8.664, 20.714], [8.035, 3.414, 20.717], [10.239, 7.531, 18.31], [6.667, 1.95, 18.257], [3.232, 9.322, 18.577], [1.031, 0.691, 20.908], [2.779, 4.823, 21.204], [4.531, 5.937, 20.911], [0.895, 1.643, 18.729], [6.398, 4.558, 19.117], [6.284, 3.452, 22.672], [9.987, 10.299, 19.097], [8.034, 0.691, 20.905], [1.61, 3.038, 17.512], [9.371, 2.202, 18.691], [1.031, 3.413, 20.721], [2.778, 8.703, 22.665], [6.282, 6.262, 22.724], [8.034, 2.158, 22.299], [6.282, 4.824, 21.2], [4.898, 7.782, 15.302], [4.533, 8.662, 20.714], [6.271, 7.004, 19.02], [2.757, 1.415, 19.342], [8.309, 7.037, 18.86], [6.196, 10.138, 19.173], [10.36, 5.832, 16.028], [9.289, 5.131, 18.989], [8.034, 7.41, 22.296], [5.244, 5.723, 15.331], [9.778, 3.45, 22.675], [7.394, 9.636, 15.774], [10.194, 9.298, 17.2], [1.029, 7.411, 22.298], [2.319, 5.326, 18.556], [9.779, 6.258, 22.726], [9.782, 10.072, 21.199], [9.782, 1.007, 22.726], [1.03, 5.938, 20.91], [5.059, 8.517, 18.6], [4.385, 7.066, 17.238], [1.48, 8.362, 16.635], [5.713, 2.258, 16.078], [2.782, 3.453, 22.676], [1.031, 2.157, 22.303], [3.794, 4.706, 14.335], [4.561, 1.95, 18.96], [8.82, 0.394, 16.706], [4.262, 1.131, 17.029], [6.666, 0.852, 15.16], [8.648, 6.514, 15.081], [7.301, 2.228, 11.68], [2.246, 1.487, 13.623], [4.299, 3.777, 17.634], [9.219, 8.528, 15.513]]}, "structure_after_r2SCAN": {"cell_angstrom": [10.5, 10.5, 28.0], "elements": "O Si Si O O Si Si O O Si O O Si O O O O O Si O O O O O O O O O Si O O Si O O O Si Si O O O Si O O O Si O O Si O O Si Si Si O Si O O O O Si O O Si Si Si O Si Si O O O O Hf Hf O Hf Hf O O O Hf Hf O O O O O O O O O O Hf O O O Hf Hf Hf O O O O O O Hf O Hf O O O O O O O O O Hf Hf Hf O O O Hf O O O Hf O O Hf Hf Hf O O Hf O O Hf O O Hf O Hf Sc Sc O O O Bi O Bi O O", "tags": "1000101111101001001100001010101011101111000010000101110001101010001001101211121122121222121222211212211122211212112222212111111212112122221111221111111111", "positions_angstrom": [[10.278, 0.038, 10.083], [2.773, 7.508, 6.155], [5.548, 6.995, 6.959], [3.584, 1.217, 7.9], [2.558, 2.001, 10.121], [3.217, 6.475, 8.666], [10.367, 4.998, 10.645], [2.837, 3.138, 12.478], [4.027, 10.247, 10.051], [4.417, 9.879, 11.603], [8.268, 2.53, 9.27], [2.497, 7.604, 7.755], [3.265, 3.303, 16.78], [8.548, 8.969, 5.997], [0.393, 4.509, 6.734], [10.568, 8.971, 12.242], [6.854, 7.806, 7.471], [10.115, 5.268, 9.097], [3.833, 1.222, 9.465], [3.233, -0.049, 12.519], [9.142, 8.653, 8.568], [6.147, 5.694, 6.198], [2.276, 0.732, 5.768], [8.913, 0.657, 7.534], [1.284, 4.264, 10.766], [10.33, 0.14, 5.39], [0.468, 1.119, 12.428], [8.212, 4.478, 7.441], [10.132, 10.447, 11.726], [4.796, 1.503, 5.618], [9.161, 4.091, 11.245], [2.027, 4.667, 6.688], [3.13, 6.616, 10.248], [4.567, 8.275, 11.656], [5.181, 2.07, 9.836], [0.05, 9.358, 8.988], [5.331, 3.676, 9.624], [4.032, 8.352, 14.431], [5.862, 10.496, 11.971], [2.077, 7.477, 12.289], [6.69, 4.342, 6.898], [7.545, 0.778, 5.274], [4.416, 7.71, 6.003], [2.776, 3.269, 6.278], [7.269, 0.526, 11.432], [5.593, 3.934, 8.04], [2.401, 5.958, 5.72], [9.656, 5.201, 7.549], [9.346, 6.672, 6.938], [8.56, -0.114, 12.148], [8.824, 0.057, 6.002], [2.634, 3.418, 10.892], [0.739, 7.76, 11.44], [0.862, 8.23, 9.879], [1.202, 10.078, 6.095], [2.55, 5.073, 8.176], [4.798, 6.534, 8.32], [10.359, 6.377, 11.496], [3.963, 4.204, 10.322], [6.364, 1.635, 6.031], [6.621, 4.239, 10.432], [6.475, 1.238, 7.613], [7.9, 3.262, 10.678], [3.366, 1.736, 6.385], [7.773, 1.135, 8.596], [0.888, 9.844, 7.686], [3.539, 7.037, 11.773], [8.456, 7.984, 7.263], [6.737, 3.186, 5.786], [4.215, 5.983, 12.81], [7.38, 0.186, 9.834], [1.851, 8.677, 5.502], [6.267, 4.666, 16.674], [5.069, 1.227, 21.532], [8.634, 8.039, 17.149], [8.579, -0.418, 17.785], [3.441, 9.185, 16.076], [3.318, 0.079, 21.956], [7.472, 3.01, 15.839], [7.174, 7.379, 13.716], [3.316, 9.145, 20.429], [6.822, 9.143, 20.427], [3.083, 4.212, 15.415], [5.069, 2.48, 19.95], [6.223, 8.268, 15.962], [6.821, 7.77, 21.897], [10.319, 7.769, 21.908], [8.58, 7.732, 19.946], [8.194, 5.46, 16.312], [3.317, 5.331, 21.958], [4.828, 2.174, 14.102], [5.069, -0.244, 20.141], [10.316, 3.889, 20.433], [8.568, 5.008, 20.138], [6.82, 0.078, 21.955], [1.622, -0.47, 16.315], [8.563, 2.772, 17.596], [5.068, 6.478, 21.529], [1.68, 5.619, 16.608], [1.561, 7.732, 19.946], [8.571, 2.482, 19.948], [10.736, 6.646, 17.588], [7.198, 1.082, 17.468], [3.767, 8.482, 17.888], [1.568, -0.241, 20.14], [3.315, 3.891, 20.436], [5.067, 5.005, 20.142], [1.406, 0.741, 17.99], [6.965, 3.684, 18.362], [6.82, 2.52, 21.903], [10.524, 9.419, 18.324], [8.571, -0.241, 20.137], [2.138, 2.156, 16.752], [9.898, 1.316, 17.907], [1.568, 2.48, 19.953], [3.314, 7.771, 21.897], [6.819, 5.33, 21.956], [8.571, 1.226, 21.531], [6.819, 3.892, 20.432], [5.4, 6.93, 14.467], [5.07, 7.73, 19.946], [6.776, 6.128, 18.277], [3.274, 0.564, 18.59], [8.828, 6.16, 18.141], [6.711, 9.276, 18.409], [10.924, 4.947, 15.303], [9.85, 4.226, 18.235], [8.57, 6.478, 21.528], [5.893, 4.882, 14.614], [10.314, 2.518, 21.907], [7.895, 8.783, 14.962], [10.702, 8.395, 16.434], [1.565, 6.479, 21.53], [2.882, 4.389, 17.942], [10.316, 5.326, 21.958], [10.319, 9.14, 20.431], [10.318, 0.075, 21.958], [1.566, 5.006, 20.142], [5.582, 7.643, 17.812], [4.889, 6.207, 16.468], [2.012, 7.443, 15.96], [6.156, 1.444, 15.367], [3.318, 2.52, 21.908], [1.568, 1.225, 21.535], [4.306, 4.034, 13.783], [5.118, 0.963, 18.244], [9.351, -0.514, 15.917], [4.765, 0.252, 16.311], [7.114, 0.033, 14.492], [9.168, 5.588, 14.38], [7.428, 2.129, 11.72], [2.216, 1.355, 13.603], [4.851, 2.886, 16.937], [9.719, 7.59, 14.784]]}, "run_times": ["melt and quench of 2 cells with the learned potential PET-MAD, 64 runs (154 atoms): 2,175 to 4,203 s each on 4 vCPUs (AMD EPYC, Intel Xeon).", "r²SCAN relaxation, 128 runs (154 atoms): 75 to 1,168 s each on 16 vCPUs (AMD EPYC, Intel Xeon).", "HSE06 single point, 4 runs (154 atoms): 345 to 671 s each on 16 vCPUs (AMD EPYC, Intel Xeon)."]}